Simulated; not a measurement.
{"formula": "LiHgBr3", "space_group": "Cmc2_1", "property": "band gap", "method": {"name": "HSE06, without phonons or spin–orbit coupling, but for the values that name the coupling", "program": "dft", "known_error": "In our tests on 150 semiconductors to which it gave 1 to 4 eV, HSE06 missed the measured gap by 0.3 eV on average, and was up to about 1 eV too narrow in ionic ones."}, "notes": ["The change that spin–orbit coupling makes to the gap is from HSE06 made self-consistent with it.", "In our tests on 16 gaps under 4 eV, HSE06 with the coupling was 0.2 eV narrower than measured on average, and it can be 1 eV narrower in an ionic crystal."], "values": {"band_gap_eV": 2.89, "gap_type": "direct", "valence_top_at": "Γ", "conduction_bottom_at": "Γ", "least_direct_gap_eV": 2.89, "band_gap_with_spin_orbit_eV": 2.8, "gap_type_with_spin_orbit": "indirect, but nearly direct", "least_direct_gap_with_spin_orbit_eV": 2.81}, "structure": {"cell": {"a": 4.119, "b": 19.679, "c": 6.73}, "sites": [["Li", "4a", 0, 0.165, 0], ["Hg", "4a", 0, 0.37, 0.0323], ["Br", "4a", 0, 0.0657, 0.7218], ["Br", "4a", 0, 0.264, 0.2728], ["Br", "4a", 0, 0.4009, 0.6674]], "relaxed_in": "r²SCAN+rVV10", "starting_structure": "a calculated one from the Alexandria database"}, "ground_state": {"method": "r²SCAN+rVV10", "program": "dft", "energy_above_hull_meV_per_atom": 27, "band_gap_eV": 2.2, "band_gap_with_spin_orbit_eV": 2.12, "magnetic_order": "none"}, "run_times": {"this_property": ["HSE06 single point with band energies, 2 runs (10 atoms, 36 k-points): 14 s (bands at 1 k-point) and 17 s (bands at 4 k-points) on 16 vCPUs (Intel Xeon).", "HSE06+SOC single point with band energies (10 atoms, 36 k-points, bands at 1 k-point): 1.9 min on 16 vCPUs (Intel Xeon).", "Together these used 39 vCPU-minutes."]}}